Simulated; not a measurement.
{"formula": "MnCoRhGa", "space_group": "F-43m", "property": "surface energy and work function", "of": {"face": "(1 1 1)", "terminations": ["Mn, with Rh at 0.90 Å beneath it as cut", "Co, with Ga at 0.85 Å beneath it as cut"]}, "method": {"name": "r²SCAN on a slab", "program": "dft", "known_error": "In our r²SCAN tests on four faces of Fe and Ni, work functions were 0.25 to 1.0 eV too low, and Fe's mean surface energy matched measurement; other magnets' are untested."}, "notes": ["The slab was started in the crystal's magnetic order, and no other was tried at the face.", "The surface stress is rough: in our test on one face of a metal, it went from 0.8 to 1.9 N/m with the mesh and the thickness.", "The moments are sizes, for each element's outermost atoms, however deep those lie. Each is within a sphere whose radius is about 0.4 of its atom's shortest bond, so a change in that bond at the face changes the value by that alone.", "The cut breaks 19.8 Co–Rh (2.99 Å), 19.8 Mn–Co (2.56 Å), 19.8 Mn–Ga (2.95 Å), 6.6 Co–Ga (2.59 Å), 6.6 Mn–Rh (2.53 Å) and 6.6 Rh–Ga (2.60 Å) bonds per nm², for the two new faces together.", "The slab's two sides differ, so its energy and stress are their means, and any pair of numbers is in the order of the terminations.", "The slab is bare and stoichiometric. A learned potential (PET-OMat) chose its cut and starting positions, from which r²SCAN relaxed it, with its middle held. A reconstruction may have been missed, and no other thickness was tried.", "The remaining notes are on the crystal's structure and ground state.", "r²SCAN puts the magnetic metals Cr, Fe and Co too low in energy beside many of their compounds, so one that has been made can seem unstable, most of all where that element is among its competing phases.", "r²SCAN can give a metal moments that are too large, or that the real one lacks, and can choose the wrong order."], "caution": "The crystal's structure or ground state is in some doubt; see the notes after the results.", "structure": {"cell": {"a": 5.927}, "sites": [["Mn", "4a", 0, 0, 0], ["Co", "4c", 0.25, 0.25, 0.25], ["Rh", "4d", 0.75, 0.75, 0.75], ["Ga", "4b", 0.5, 0.5, 0.5]], "relaxed_in": "r²SCAN", "starting_structure": "a calculated one from the Materials Cloud three-dimensional crystals database, as copied in the data set Massive Atomic Diversity", "slab": {"atoms": 16, "thickness_A": 13.8, "surface_cell": {"a": 4.18, "b": 4.18, "gamma": 120.0}}}, "values": {"mean_surface_energy_J_per_m2": 2.05, "work_function_eV": [3.99, 3.84], "mean_tensile_surface_stress_averaged_over_directions_N_per_m": 1.5, "outer_atoms_move_out_from_slab_middle_A": [{"Mn": 0.09}, {"Co": -0.27}], "moment_within_spheres_of_topmost_atoms_μB": [{"Mn": 4.22, "Co": 1.44}, {"Mn": 3.49, "Co": 1.87}], "their_moment_within_spheres_in_the_crystal_μB": [{"Mn": 3.67, "Co": 1.47}, {"Mn": 3.67, "Co": 1.47}]}, "ground_state": {"method": "r²SCAN", "program": "dft", "energy_above_hull_meV_per_atom": 42, "magnetic_order": "antiferromagnetic"}, "notes_on_the_results": {"notes": ["Another cut of this face gives 2.1 J/m², as the mean of its two sides.", "The remaining notes are on the crystal's structure and ground state.", "In its magnetic order, a distortion strains the crystal by up to 0.5% and shifts atoms by up to 0.03 Å, which is averaged out in the structure that is given."]}, "run_times": {"this_property": ["The learned potential PET-OMat, first guess at the structure, which DFT may not use (8 atoms): 7 s on 4 vCPUs (AMD EPYC).", "The learned potential PET-OMat, screening and relaxations of candidate slabs, 3 runs (at most 96 atoms): from 32 s (1 face) to 65 s (7 faces) on 16 vCPUs (AMD EPYC), summing to 2.2 min.", "r²SCAN relaxation in a fixed cell, 4 runs (spin-polarised, cell with vacuum): from 29 s (16 atoms, 81 k-points, 5 steps) to 2.2 min (32 atoms, 45 k-points, 5 steps) on 16 vCPUs (AMD EPYC), summing to 6.2 min.", "r²SCAN single point, 8 runs (spin-polarised): from 37 s (16 atoms, 169 k-points, cell with vacuum) to 4.4 min (32 atoms, 104 k-points, cell with vacuum) on 16 vCPUs (AMD EPYC), summing to 14 min.", "Together these used 6.1 vCPU-hours.", "These runs were for 4 cuts of its faces together."]}}